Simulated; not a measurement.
{"formula": "CuAlW2O8", "space_group": "P2/c", "property": "electric field gradients and quadrupole couplings", "method": {"name": "r²SCAN", "program": "dft", "known_error": "In our tests on 74 crystals, 83 quadrupole couplings of various elements lay typically 10% from the measured ones, and within 25% four times in five, though small ones can be far off."}, "notes": ["The gradients are for atoms at rest. Vzz is the tensor's principal value of largest size. A coupling is the size of eQVzz/h, for the isotope's tabulated quadrupole moment Q (Stone, IAEA, INDC(NDS)-0833, 2021). A site's number counts its element's sites in the structure's order.", "Spin–orbit coupling is left out, which can move the gradients at and beside W. In our tests it moved some heavy elements' by next to nothing, and Bi's in Bi₂Se₃ by over half.", "We haven't compared a gradient at W with measurement, so the known error doesn't cover it.", "The remaining notes are on the crystal's structure and ground state.", "r²SCAN binds monovalent Cu in oxides too weakly against divalent Cu and the metal, by about 0.1 eV for each Cu atom in our test against measurement. So it makes Cu₂O unstable against CuO and Cu, though the real one is stable.", "r²SCAN puts Cu's and Ag's filled d levels too high, so such a compound's gap is typically 0.8 to 1.5 eV too narrow, and can close."], "caution": "Some of these results are doubtful; see the notes after them.", "structure": {"cell": {"a": 4.919, "b": 5.613, "c": 10.245, "beta": 118.39}, "sites": [["Cu", "2e", 0, 0.1536, 0.25], ["Al", "2f", 0.5, 0.8307, 0.25], ["W", "4g", 0.2629, 0.3211, 0.006], ["O", "4g", 0.1929, 0.3865, 0.6111], ["O", "4g", 0.2469, 0.0948, 0.1272], ["O", "4g", 0.2894, 0.1475, 0.8626], ["O", "4g", 0.3213, 0.3861, 0.3845]], "relaxed_in": "r²SCAN", "starting_structure": "a calculated one from the Materials Project"}, "values": {"sites": {"Cu": {"Vzz_1e21_V_per_m2": 1.28, "asymmetry": 0.45, "Vzz_axis": "towards a neighbouring O", "isotope": "63Cu", "quadrupole_coupling_size_MHz": 6.81, "highest_NQR_line_MHz": 3.52}, "Al": {"Vzz_1e21_V_per_m2": -1.1, "asymmetry": 0.54, "isotope": "27Al", "quadrupole_coupling_size_MHz": 3.88, "highest_NQR_line_MHz": 1.11}, "W": {"Vzz_1e21_V_per_m2": 13.9, "asymmetry": 0.47}, "O1": {"Vzz_1e21_V_per_m2": -5.13, "asymmetry": 0.42, "isotope": "17O", "quadrupole_coupling_size_MHz": 3.17, "highest_NQR_line_MHz": 0.923}, "O2": {"Vzz_1e21_V_per_m2": -2.55, "asymmetry": 0.2, "isotope": "17O", "quadrupole_coupling_size_MHz": 1.58, "highest_NQR_line_MHz": 0.47}, "O3": {"Vzz_1e21_V_per_m2": -3.18, "asymmetry": 0.53, "isotope": "17O", "quadrupole_coupling_size_MHz": 1.97, "highest_NQR_line_MHz": 0.563}, "O4": {"Vzz_1e21_V_per_m2": -4.42, "asymmetry": 0.85, "isotope": "17O", "quadrupole_coupling_size_MHz": 2.74, "highest_NQR_line_MHz": 0.742}}}, "ground_state": {"method": "r²SCAN", "program": "dft", "energy_above_hull_meV_per_atom": 37, "magnetic_order": "none"}, "notes_on_the_results": {"notes": ["By Löwdin's projections, Cu's d orbitals hold 9.62 electrons, and dxy + dx²−y² − (dxz + dyz)/2 − dz² is −0.04, with z along the axis of Vzz. These counts move charge from anions to cations, so they compare only between sites with like neighbours, and to about 0.03 electron. A positive imbalance makes Vzz more positive, but uneven p orbitals, which aren't counted, often outweigh it.", "Where the asymmetry is near 1, Vzz's sign and axis say little."]}, "run_times": {"this_property": ["r²SCAN single point with electric field gradients (24 atoms, 150 k-points): 10 s on 16 vCPUs (AMD EPYC).", "r²SCAN single point (24 atoms, 150 k-points): 16 s on 16 vCPUs (AMD EPYC).", "Together these used 6.9 vCPU-minutes."]}}